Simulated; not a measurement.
{"material": "amorphous Si₀.₉Nb₀.₁O₂.₀₅ on GaN", "family": "amorphous insulators on GaN and silicon carbide", "design": {"channel": "GaN", "host": "Si", "guest": "Nb", "share": 0.1, "nitrogen": 0}, "what": "one cell of amorphous Si₀.₉Nb₀.₁O₂.₀₅", "formula": "Nb4O76Si33", "method": "Quenched from the melt with the learned potential PET-MAD, which also gave the vibrations, and relaxed with its cell in r²SCAN (our DFT code). The gap with vibrations is from one snapshot, so its difference from the gap at rest is noisy. A gap is at Γ. It passes over one filled level for every 20 anions, and up to as many empty ones that are spread over fewer than ten atoms. The optical permittivity is from r²SCAN in VASP.", "check_against_measurements": {"summary": "Barriers for holes were compared with 18 photoemission values from three groups, mostly of simple oxides on GaN. A change of insulator within one group's values was 0.63 eV off, against 1.03 eV for predicting no change, but among the metal oxides alone it was hardly better than predicting no change. Barriers for electrons failed the same check (1.6 eV off, no better than no change), and oxynitrides, the interface's own dipole and the other properties are unchecked.", "properties": {"barrier for holes": {"bar": "missed, with an error in a change of 0.63 eV, where 0.5 was allowed and predicting no change gives 1.03", "least_change_taken_as_resolved": "0.65 eV"}}, "failed": {"barrier for electrons": "an error in a change of 1.63 eV, against a bar of 0.50 and 1.60 for predicting no change"}}, "known_limit": "Against 12 measured cases on GaN and SiC, ten of this method's conduction edges were within about 0.8 eV, as often high as low. MgO's was about 3 eV too low, and that of an oxide of Al and Ti 1.5 eV too high. So a change in the barrier for electrons between insulators was no better than predicting none.", "caveats": ["By our own rule, a cell is partly crystallised if its cations' strongest Bragg peak is over half a perfect crystal's. Glassy ones have 0.15 to 0.4 of it, and some lie between.", "The hybrid's gaps of these glasses can miss those of real films by about 2 eV either way. Silica's is 9.9 eV against a measured 8.9 (Afanas'ev and Stesmans, 2000), and MgO's barriers on GaN are 2.3 eV for holes and 0.1 for electrons, against a measured 1.2 and 2.8 (Supardan and colleagues, 2019)."], "quench_ps": 13.8, "partly_crystallised": false, "density_g_cm3": 2.236, "optical_permittivity_zz": 2.163, "gap_ev": {"r2scan": 4.826, "hse06": 6.043, "dielectric_dependent_pbe0": 9.002, "dielectric_dependent_pbe0_with_vibrations": 8.492}, "cations": {"Nb": {"anions_around": 4.75, "median_bond_angstrom": 1.919}, "Si": {"anions_around": 4.0, "median_bond_angstrom": 1.625}}, "largest_force_left_ev_angstrom": 0.053, "structure_from_learned_potential": {"lattice_angstrom": [[12.229, 0.0, 0.0], [0.0, 12.229, 0.0], [0.0, 0.0, 12.229]], "sites_fractional": [["O", 0.0484, 0.6852, 0.3963], ["O", 0.9404, 0.1342, 0.1736], ["O", 0.8936, 0.4599, 0.3345], ["Si", 0.9336, 0.9282, 0.7993], ["Si", 0.5673, 0.0894, 0.662], ["O", 0.1456, 0.2334, 0.8247], ["O", 0.8861, 0.6617, 0.5978], ["Si", 0.3733, 0.6972, 0.0066], ["Si", 0.4508, 0.3718, 0.1316], ["O", 0.3302, 0.4301, 0.1336], ["Si", 0.157, 0.3644, 0.8345], ["O", 0.4945, 0.7474, 0.0109], ["O", 0.3758, 0.7873, 0.6685], ["Si", 0.7664, 0.4903, 0.3545], ["Si", 0.6604, 0.9553, 0.2287], ["Si", 0.7681, 0.2657, 0.4181], ["Si", 0.2777, 0.8134, 0.5817], ["O", 0.3571, 0.5686, 0.9763], ["Si", 0.7991, 0.7009, 0.5014], ["O", 0.4704, 0.4102, 0.7232], ["O", 0.8665, 0.0421, 0.8106], ["O", 0.2799, 0.5117, 0.5383], ["Si", 0.5949, 0.5451, 0.1985], ["Si", 0.2552, 0.1415, 0.2569], ["O", 0.1875, 0.7818, 0.2666], ["O", 0.4929, 0.591, 0.5337], ["O", 0.6006, 0.0146, 0.3333], ["Nb", 0.4067, 0.5585, 0.4122], ["O", 0.2446, 0.3915, 0.9324], ["O", 0.292, 0.6041, 0.7415], ["O", 0.8487, 0.8048, 0.4359], ["O", 0.0281, 0.2878, 0.3087], ["O", 0.6767, 0.5228, 0.6819], ["O", 0.2451, 0.0477, 0.7614], ["O", 0.4832, 0.0755, 0.9951], ["Si", 0.7364, 0.0294, 0.8093], ["Si", 0.8339, 0.1038, 0.2449], ["O", 0.1817, 0.8547, 0.6647], ["O", 0.2867, 0.1403, 0.9547], ["O", 0.4316, 0.2702, 0.0507], ["O", 0.1522, 0.5316, 0.062], ["O", 0.5327, 0.2464, 0.8598], ["Si", 0.0321, 0.2279, 0.1914], ["O", 0.3017, 0.9175, 0.5008], ["O", 0.2264, 0.0572, 0.3551], ["O", 0.6954, 0.0715, 0.6905], ["O", 0.899, 0.8561, 0.9085], ["O", 0.5823, 0.89, 0.1442], ["Si", 0.0772, 0.8022, 0.3364], ["Si", 0.4219, 0.2884, 0.3531], ["O", 0.3447, 0.1016, 0.1648], ["O", 0.97, 0.8365, 0.2659], ["O", 0.2471, 0.5784, 0.3285], ["O", 0.491, 0.3187, 0.2448], ["O", 0.7041, 0.9018, 0.833], ["O", 0.508, 0.0503, 0.7773], ["O", 0.7359, 0.0503, 0.1724], ["Nb", 0.0196, 0.4551, 0.0224], ["Si", 0.1931, 0.9845, 0.4605], ["O", 0.8897, 0.2937, 0.4703], ["Nb", 0.5393, 0.5434, 0.679], ["O", 0.33, 0.7545, 0.8916], ["O", 0.7167, 0.7532, 0.5962], ["Si", 0.1541, 0.981, 0.6921], ["O", 0.712, 0.7753, 0.0076], ["O", 0.1493, 0.1693, 0.1836], ["O", 0.8924, 0.8533, 0.6971], ["O", 0.4949, 0.6544, 0.7802], ["O", 0.5457, 0.0334, 0.544], ["O", 0.2392, 0.7137, 0.5064], ["O", 0.7553, 0.6033, 0.4243], ["Si", 0.7737, 0.8065, 0.896], ["Si", 0.2875, 0.6951, 0.2601], ["Si", 0.2574, 0.1607, 0.8269], ["Si", 0.9714, 0.37, 0.3944], ["O", 0.0666, 0.4455, 0.4474], ["O", 0.5157, 0.5366, 0.3053], ["Si", 0.2714, 0.4816, 0.0265], ["Si", 0.3712, 0.7065, 0.7737], ["O", 0.3454, 0.2367, 0.7631], ["Si", 0.225, 0.5264, 0.6605], ["O", 0.7136, 0.5029, 0.2352], ["Si", 0.3828, 0.1467, 0.0453], ["O", 0.3005, 0.2498, 0.3169], ["O", 0.1093, 0.5809, 0.6196], ["O", 0.6783, 0.0987, 0.906], ["Si", 0.549, 0.1169, 0.8888], ["O", 0.0547, 0.971, 0.778], ["O", 0.1435, 0.0424, 0.5716], ["Si", 0.4688, 0.2805, 0.7482], ["O", 0.7451, 0.8581, 0.2636], ["O", 0.396, 0.704, 0.3354], ["O", 0.5296, 0.2172, 0.6483], ["O", 0.7834, 0.7056, 0.808], ["O", 0.0417, 0.4205, 0.8713], ["O", 0.0154, 0.3202, 0.0983], ["O", 0.4086, 0.3995, 0.4221], ["Si", 0.6018, 0.7727, 0.0825], ["O", 0.318, 0.7033, 0.1289], ["O", 0.0982, 0.8999, 0.4221], ["O", 0.4837, 0.1855, 0.4074], ["Si", 0.5808, 0.1002, 0.434], ["Si", 0.82, 0.7415, 0.6854], ["Nb", 0.1392, 0.5839, 0.4679], ["O", 0.9061, 0.5335, 0.0407], ["O", 0.7082, 0.3852, 0.4143], ["O", 0.5414, 0.4663, 0.1042], ["O", 0.6894, 0.1724, 0.4692], ["O", 0.7924, 0.2186, 0.2959], ["O", 0.1988, 0.4129, 0.7199], ["O", 0.8664, 0.0123, 0.3386], ["O", 0.6099, 0.6707, 0.165], ["Si", 0.8591, 0.8784, 0.3272]]}, "structure_after_r2scan": {"lattice_angstrom": [[12.805, -0.363, 0.239], [-0.363, 12.252, 0.012], [0.239, 0.012, 11.918]], "sites_fractional": [["O", 0.0342, 0.685, 0.4015], ["O", 0.9532, 0.1387, 0.1708], ["O", 0.888, 0.4559, 0.3165], ["Si", 0.9239, 0.9422, 0.7976], ["Si", 0.5685, 0.0909, 0.6627], ["O", 0.1639, 0.2282, 0.8324], ["O", 0.8869, 0.6646, 0.5978], ["Si", 0.3735, 0.7011, 0.0087], ["Si", 0.4518, 0.371, 0.1314], ["O", 0.3401, 0.4303, 0.1379], ["Si", 0.18, 0.3597, 0.8322], ["O", 0.4872, 0.7637, 0.0141], ["O", 0.354, 0.7916, 0.6651], ["Si", 0.7682, 0.4895, 0.3391], ["Si", 0.6754, 0.9518, 0.229], ["Si", 0.7625, 0.2663, 0.4108], ["Si", 0.2565, 0.817, 0.5868], ["O", 0.375, 0.5714, 0.9794], ["Si", 0.8067, 0.6958, 0.4977], ["O", 0.4772, 0.4079, 0.7352], ["O", 0.858, 0.0517, 0.7985], ["O", 0.2795, 0.5176, 0.5197], ["Si", 0.5963, 0.5452, 0.1954], ["Si", 0.2502, 0.1473, 0.2636], ["O", 0.1843, 0.7821, 0.2718], ["O", 0.4954, 0.5876, 0.5397], ["O", 0.6137, 0.0105, 0.3335], ["Nb", 0.4158, 0.5419, 0.4222], ["O", 0.2642, 0.3915, 0.9294], ["O", 0.301, 0.5946, 0.7331], ["O", 0.8547, 0.8006, 0.4278], ["O", 0.0199, 0.291, 0.3175], ["O", 0.6648, 0.5435, 0.6948], ["O", 0.2405, 0.0431, 0.763], ["O", 0.4827, 0.0778, 0.0056], ["Si", 0.7325, 0.0341, 0.8036], ["Si", 0.8469, 0.1018, 0.2409], ["O", 0.1663, 0.8557, 0.6763], ["O", 0.2931, 0.1267, 0.9578], ["O", 0.4265, 0.2713, 0.0479], ["O", 0.1767, 0.5315, 0.0612], ["O", 0.5403, 0.2439, 0.8637], ["Si", 0.0398, 0.2364, 0.1963], ["O", 0.2821, 0.921, 0.5018], ["O", 0.2093, 0.0569, 0.3548], ["O", 0.6912, 0.0782, 0.6863], ["O", 0.8822, 0.8737, 0.9113], ["O", 0.5911, 0.8907, 0.1504], ["Si", 0.0713, 0.7994, 0.3357], ["Si", 0.4269, 0.2776, 0.3612], ["O", 0.3355, 0.1041, 0.1708], ["O", 0.9761, 0.8355, 0.2576], ["O", 0.1965, 0.5761, 0.3132], ["O", 0.4865, 0.3168, 0.2454], ["O", 0.7023, 0.9041, 0.8243], ["O", 0.5104, 0.0481, 0.7821], ["O", 0.7535, 0.0456, 0.1672], ["Nb", 0.0457, 0.4613, 0.0188], ["Si", 0.1791, 0.9827, 0.4633], ["O", 0.8706, 0.304, 0.4728], ["Nb", 0.5334, 0.5498, 0.6916], ["O", 0.3259, 0.7495, 0.893], ["O", 0.7273, 0.7509, 0.5925], ["Si", 0.1443, 0.9826, 0.6998], ["O", 0.6993, 0.7776, 0.0036], ["O", 0.1549, 0.1895, 0.194], ["O", 0.8934, 0.8614, 0.6936], ["O", 0.4867, 0.6735, 0.7736], ["O", 0.5429, 0.0299, 0.546], ["O", 0.214, 0.7183, 0.5101], ["O", 0.7647, 0.5948, 0.4226], ["Si", 0.7655, 0.8147, 0.893], ["Si", 0.266, 0.6833, 0.2613], ["Si", 0.2651, 0.154, 0.8303], ["Si", 0.9564, 0.3762, 0.3926], ["O", 0.0402, 0.4549, 0.4543], ["O", 0.5225, 0.5329, 0.3092], ["Si", 0.2882, 0.4801, 0.0274], ["Si", 0.365, 0.7077, 0.7687], ["O", 0.3588, 0.2266, 0.7671], ["Si", 0.2309, 0.5182, 0.6505], ["O", 0.7142, 0.5177, 0.2235], ["Si", 0.3823, 0.1445, 0.0486], ["O", 0.3064, 0.2441, 0.3349], ["O", 0.1178, 0.561, 0.6259], ["O", 0.6743, 0.096, 0.9072], ["Si", 0.5516, 0.1153, 0.8945], ["O", 0.0442, 0.9835, 0.7858], ["O", 0.1339, 0.0416, 0.5771], ["Si", 0.4775, 0.2772, 0.7537], ["O", 0.7544, 0.8562, 0.2591], ["O", 0.3675, 0.6677, 0.3413], ["O", 0.5361, 0.2176, 0.6489], ["O", 0.7823, 0.712, 0.8088], ["O", 0.0724, 0.4184, 0.8663], ["O", 0.0313, 0.3292, 0.1018], ["O", 0.4218, 0.3848, 0.4404], ["Si", 0.5935, 0.7765, 0.0818], ["O", 0.3124, 0.7034, 0.1316], ["O", 0.0871, 0.8957, 0.4267], ["O", 0.4866, 0.1722, 0.4002], ["Si", 0.5806, 0.0958, 0.4312], ["Si", 0.8229, 0.7464, 0.6829], ["Nb", 0.1259, 0.588, 0.4638], ["O", 0.9436, 0.5434, 0.0351], ["O", 0.705, 0.3801, 0.3921], ["O", 0.5461, 0.4627, 0.101], ["O", 0.6807, 0.1756, 0.4666], ["O", 0.8011, 0.2113, 0.2936], ["O", 0.2227, 0.3995, 0.709], ["O", 0.8762, 0.009, 0.3328], ["O", 0.5956, 0.671, 0.1608], ["Si", 0.8671, 0.8756, 0.3176]]}, "run_times": ["r²SCAN and HSE06 on the channel's crystal in our DFT code (4 atoms): 11 s on 16 vCPUs (Intel Xeon).", "melt, quench and vibrations of the glass with PET-MAD, 6 runs (113 atoms): 2,603 to 3,051 s each on 4 vCPUs (AMD EPYC).", "r²SCAN relaxation of the glass in our DFT code, 6 runs (113 atoms): 96 to 999 s each on 16 vCPUs (AMD EPYC, Intel Xeon).", "levels of the glass in our DFT code, once with HSE06 and twice with dielectric-dependent PBE0, 6 runs (113 atoms): 192 to 512 s each on 16 vCPUs (AMD EPYC, Intel Xeon).", "melt and quench of the insulator on the channel with PET-MAD, 10 runs (296 atoms): 634 to 1,875 s each on 16 vCPUs (AMD EPYC, Intel Xeon).", "r²SCAN relaxation of the stack in our DFT code, 10 runs (386 atoms): 375 to 1,312 s each on 16 vCPUs (AMD EPYC, Intel Xeon)."]}